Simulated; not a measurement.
{"formula": "Zr5Cr", "space_group": "C2/m", "property": "plasma frequency and Fermi velocity", "method": {"name": "r²SCAN", "program": "The DFT code and BoltzTraP2 26.3.1", "known_error": "In our tests on 28 metals, its plasma frequencies missed the measured ones by 13% in the median and were mostly too high, most of all in the magnets Fe and FeSn, at 1.7 and 2.6 times the measured."}, "notes": ["BoltzTraP2 interpolated the bands from 3324 irreducible k-points. The sums over the Fermi surface are at 300 K, without spin–orbit coupling, averaged over magnetic domains. The plasma frequency is Drude's, unscreened. All electrons are taken to have one mean free path λ, which isn't calculated. Correlations that make electrons heavier are left out.", "These are the figures of the magnetic order that is given, and can change much with that order.", "The remaining notes are on the crystal's structure and ground state.", "r²SCAN puts the magnetic metals Cr, Fe and Co too low in energy beside many of their compounds, so one that has been made can seem unstable, most of all where that element is among its competing phases.", "r²SCAN can give a metal moments that are too large, or that the real one lacks, and can choose the wrong order."], "caution": "The crystal's structure or ground state is in some doubt; see the notes after the results.", "structure": {"cell": {"a": 11.139, "b": 3.384, "c": 7.483, "beta": 110.18}, "sites": [["Zr", "2a", 0, 0, 0], ["Zr", "4i", 0.3295, 0, 0.18], ["Zr", "4i", 0.3454, 0, 0.6515], ["Cr", "2c", 0, 0, 0.5]], "relaxed_in": "r²SCAN", "starting_structure": "a calculated one from the Alexandria database"}, "values": {"plasma_frequency_eV": 3.03, "rms_fermi_velocity_1e5_m_per_s": 2.43, "resistivity_times_mean_free_path_1e-16_ohm_m2": 14.1, "lowest_plasma_frequency_eV": 2.32, "highest_plasma_frequency_eV": 3.87, "resistivity_times_mean_free_path_along_best_axis_1e-16_ohm_m2": 8.95, "resistivity_times_mean_free_path_along_worst_axis_1e-16_ohm_m2": 23.0}, "ground_state": {"method": "r²SCAN", "program": "dft", "energy_above_hull_meV_per_atom": 116, "magnetic_order": "antiferromagnetic"}, "notes_on_the_results": {"notes": ["The plasma frequency is 3.87 eV along b, 2.68 at 2° from the normal to the ab plane and 2.32 at 2° from a, with a root mean square of 3.03. On their own k-mesh, these sums have 1.32 states per eV and atom at the Fermi level.", "The resistivity times λ is 8.95 × 10⁻¹⁶ Ω m² along b, 17.5 normal to the ab plane and 23.0 along a, with a harmonic mean of 14.1.", "The remaining notes are on the crystal's structure and ground state.", "The crystal's relaxation began in space group Cm with 6 atoms in the primitive cell, and ended within 0.03 Å of the higher symmetry of space group C2/m.", "In its magnetic order, a distortion strains the crystal by up to 0.3%, which is averaged out in the structure that is given."]}, "run_times": {"this_property": ["r²SCAN single point with band energies, 13 runs (12 atoms, 384 k-points, spin-polarised): from 56 s (bands at 320 k-points) to 3.0 min (bands at 529 k-points) on 16 vCPUs, summing to 25 min.", "BoltzTraP2, band interpolation and Boltzmann transport, 3 runs (12 atoms): from 6 s (22 bands, 146 irreducible k-points) to 11 s (26 bands, 1,058 irreducible k-points) on 4 vCPUs (Intel Xeon), summing to 24 s.", "BoltzTraP2, band interpolation and Boltzmann transport (12 atoms, 26 bands, 3,324 irreducible k-points): 30 s on 32 vCPUs (Intel Xeon).", "Together these used 6.8 vCPU-hours."]}}